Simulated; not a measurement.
{"formula": "PbF2", "space_group": "Fm-3m", "property": "relaxed structure and ground state", "method": {"name": "MS2", "program": "VASP 6.6.1", "in_general": "The crystal is relaxed with density functional theory in VASP, a plane-wave PAW code, using MS2, a meta-GGA functional, with spin. DFT starts from a learned potential's guess (PET-MAD or PET-OMat) where that lies near the starting structure, and from the starting structure too where the guess goes far. A few collinear magnetic orders are tried wherever a moment survives, and the relaxation keeps the starting symmetry unless such an order lowers it. All this is at 0 K, for perfectly ordered crystals, without zero-point energy, spin–orbit coupling, a Hubbard U or long-range dispersion forces. VASP gives the energies, forces and stresses, and our own optimiser moves the atoms and the cell, with the stress corrected for the finite cutoff. In our tests, runs on one structure settled in states up to 0.17 eV per atom apart, and volumes were up to 8% too small.", "caveats": ["Spin–orbit coupling, which is left out, may narrow this gap. In our tests on 186 insulators with lead, pooled over methods from PBE and r²SCAN to hybrids and G₀W₀, it took 0.3 eV off the gap in the median, and up to 1.4."]}, "structure": {"cell": {"a": 5.903}, "sites": [["Pb", "4a", 0, 0, 0], ["F", "8c", 0.25, 0.25, 0.25]], "relaxed_in": "MS2", "starting_structure": "a measured one from the Crystallography Open Database", "before_relaxation": {"space_group": "Fm-3m", "cell": {"a": 5.94}, "sites": [["Pb", "4a", 0, 0, 0], ["F", "8c", 0.25, 0.25, 0.25]]}}, "values": {"volume_Å3_per_atom": 17.14, "density_g_per_cm3": 7.92, "formation_energy_eV_per_atom": -2.244, "band_gap_eV": 4.46, "least_direct_gap_eV": 4.6, "magnetic_order": "none"}, "measured": ["Measured at an unlisted temperature: a = 5.940 Å (Achary and Tyagi, Powder Diffraction, 2005; COD 9014557). The relaxed volume is 1.9% smaller."], "notes_on_the_results": {"notes": ["Relaxed PbF₂: space group Fm-3m, 3 atoms in the primitive cell, 17.14 Å³ per atom, 7.92 g/cm³", "Neighbours: Pb has 8 F at 2.56 Å [PbF₈ cube]. F has 4 Pb at 2.56 Å.", "Formation energy: −2.244 eV per atom, from fcc Pb (space group Fm-3m) and F₂ molecules.", "Magnetism: no moments survive from a start with parallel spins.", "Band gap (MS2): 4.46 eV, indirect, from W to X. The least direct gap is 4.60 eV, at X. Spin–orbit coupling, which is left out, may narrow this gap. In our tests on 186 insulators with lead, pooled over methods from PBE and r²SCAN to hybrids and G₀W₀, it took 0.3 eV off the gap in the median, and up to 1.4."]}, "run_times": {"this_calculation": ["VASP, MS2 single point (3 atoms, 5×5×5 k-mesh, spin-polarised, light settings): 22 s on 4 vCPUs (Intel Xeon).", "The learned potential PET-OMat, finite-difference Hessian to precondition DFT's relaxation, 2 runs (3 atoms): 7 to 9 s each on 4 vCPUs (AMD EPYC).", "VASP, MS2 relaxation, 2 runs (3 atoms, 3 steps): 48 s (5×5×5 k-mesh) and 56 s (7×7×7 k-mesh) on 4 vCPUs (Intel Xeon).", "VASP, MS2 single point with band energies (3 atoms, 6×6×6 k-mesh, bands at 56 k-points): 43 s on 4 vCPUs (AMD EPYC).", "Together these used 12 vCPU-minutes."]}}